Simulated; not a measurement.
{"formula": "C8H12O4", "space_group": "P-1", "property": "band gap", "method": {"name": "HSE06, without phonons or spin–orbit coupling, but for the values that name the coupling", "program": "dft", "known_error": "In our tests on crystals of molecules or rare-gas atoms, HSE06's gap was 2 to 4.6 eV narrower than our G₀W₀'s and 3.8 narrower than one measured band gap, though 0.3 above one edge of absorption."}, "notes": ["Coordinates of k are in the reciprocal axes of the conventional cell."], "values": {"band_gap_eV": 6.16, "gap_type": "direct", "valence_top_at": "zone-boundary point k = (0.5, 0.5, 0)", "conduction_bottom_at": "zone-boundary point k = (0.5, 0.5, 0)", "least_direct_gap_eV": 6.16, "band_gap_with_spin_orbit_eV": 6.16}, "structure": {"cell": {"a": 5.811, "b": 7.289, "c": 9.81, "alpha": 83.95, "beta": 77.49, "gamma": 73.97}, "sites": [["C", "2i", 0.0841, 0.3719, 0.2115], ["C", "2i", 0.1063, 0.6605, 0.8589], ["C", "2i", 0.1829, 0.8787, 0.2153], ["C", "2i", 0.1959, 0.0572, 0.1182], ["C", "2i", 0.29, 0.1882, 0.1955], ["C", "2i", 0.3475, 0.0727, 0.33], ["C", "2i", 0.387, 0.8654, 0.2957], ["C", "2i", 0.391, 0.722, 0.4188], ["H", "2i", -0.0001, 0.5934, 0.6801], ["H", "2i", 0.141, 0.4968, 0.1599], ["H", "2i", 0.1597, 0.1244, 0.7347], ["H", "2i", 0.1938, 0.1081, 0.4179], ["H", "2i", 0.2226, 0.7515, 0.1549], ["H", "2i", 0.2309, 0.768, 0.5011], ["H", "2i", 0.3069, 0.0205, 0.0158], ["H", "2i", 0.3541, 0.3159, 0.8281], ["H", "2i", 0.3951, 0.5822, 0.386], ["H", "2i", 0.4547, 0.2181, 0.1311], ["H", "2i", 0.5082, 0.0938, 0.3599], ["H", "2i", 0.4452, 0.2924, 0.5393], ["O", "2i", 0.0418, 0.8349, 0.9074], ["O", "2i", 0.0403, 0.0964, 0.6885], ["O", "2i", 0.2975, 0.5478, 0.876], ["O", "2i", 0.3847, 0.1828, 0.8031]], "relaxed_in": "r²SCAN+rVV10", "starting_structure": "a measured one from the Crystallography Open Database"}, "ground_state": {"method": "r²SCAN+rVV10", "program": "dft", "energy_above_hull_meV_per_atom": 156, "band_gap_eV": 4.87, "magnetic_order": "none"}, "notes_on_the_results": {"notes": ["The valence bands are as high at a point near k = (0.43, 0.55, −0.25), to within 0.01 eV.", "Spin–orbit coupling doesn't change the gap in r²SCAN on this structure, and so is taken not to change HSE06's.", "The remaining notes are on the crystal's structure and ground state.", "Its volume ends 7% smaller than in the measured structure from which it began. The calculation leaves out thermal and zero-point expansion."]}, "run_times": {"this_property": ["HSE06 single point with band energies (48 atoms, 18 k-points, bands at 7 k-points): 28 s on 16 vCPUs (Intel Xeon).", "r²SCAN single point, 2 runs (48 atoms): 11 s (24 k-points) and 20 s (112 k-points) on 16 vCPUs (Intel Xeon).", "r²SCAN single point with band energies, 3 runs (48 atoms, 24 k-points): from 10 s (bands at 39 k-points) to 19 s (bands at 115 k-points) on 16 vCPUs (Intel Xeon), summing to 44 s.", "r²SCAN+SOC single point with band energies (48 atoms, 24 k-points, with a search for the band edges over many further k-points): 19 s on 16 vCPUs (Intel Xeon).", "Together these used 33 vCPU-minutes.", "Of these, the runs added for a study of the band edges with spin–orbit coupling (methods run: r²SCAN, r²SCAN+SOC) used 25 vCPU-minutes.", "A calculation may also rest on runs that weren't added for it."]}}